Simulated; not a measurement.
{"formula": "Hf2TiGa", "space_group": "P4/mmm", "property": "magnetic moments under pressure", "method": {"name": "r²SCAN, from cells of slightly less and more volume with the shape and atoms relaxed, at 0 K", "program": "dft", "known_error": "In our tests of r²SCAN on three strongly magnetic metals, the net moment's fall with pressure was within 12% of the measured one in two of them, but three times too small in YFe₂, and in 29 crystals whose d ln m/d ln V was 1 or more, another meta-GGA found no magnetic order in half, and typically differed by a factor of two in the rest."}, "notes": ["The values leave out spin–orbit coupling."], "caution": "The crystal's structure or ground state is in some doubt; see the notes after the results.", "values": {"log_moment_slope_with_log_volume": 11.8, "hydrostatic_bulk_modulus_GPa": 108}, "structure": {"cell": {"a": 4.246, "c": 4.122}, "sites": [["Hf", "2e", 0, 0.5, 0.5], ["Ti", "1a", 0, 0, 0], ["Ga", "1c", 0.5, 0.5, 0]], "relaxed_in": "r²SCAN", "starting_structure": "a calculated one from the Alexandria database"}, "ground_state": {"method": "r²SCAN", "program": "dft", "energy_above_hull_meV_per_atom": 106, "magnetic_order": "antiferromagnetic"}, "notes_on_the_results": {"notes": ["With 2% less and more volume (steps of 0.02 in ln V), and the shape and atoms relaxed, in the same magnetic order, the pressure changes by +2.25 and −2.05 GPa, which is a bulk modulus of 108 GPa. Each 1% of volume changes a by 0.38% and c by 0.23%.", "The integral of the spin density's size, which is 0.26 μB per atom, changes by −23.71% when squeezed and by +23.54% when stretched, so d ln m/d ln V is 11.81.", "The remaining notes are on the crystal's structure and ground state.", "Only some starts reach its moments, and DFT often gives such a metal moments that the real one lacks, so this one's may not be real."]}, "run_times": {"this_property": ["r²SCAN relaxation in a fixed cell, 10 runs (8 atoms, 576 k-points, spin-polarised, 1 step): 13 to 73 s each on 16 vCPUs, summing to 6.4 min."]}}